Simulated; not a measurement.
{"formula": "Mg2NbVO6", "space_group": "R3", "property": "surface energy and band edges", "of": {"face": "(1 0 -1 1)", "terminations": ["O, with Mg at 0.32 Å, O at 0.70 Å and Nb at 1.20 Å beneath it as cut", "O, with V at 0.46 Å beneath it as cut"]}, "method": {"name": "r²SCAN+U (U = 1 eV on V) on a slab", "program": "dft"}, "notes": ["The cut breaks 12.0 Mg–O (2.06 to 2.21 Å), 8.0 V–O (1.97 to 2.11 Å) and 4.0 Nb–O (2.07 Å) bonds per nm², for the two new faces together.", "The slab's two sides differ, so its energy and stress are their means, and any pair of numbers is in the order of the terminations.", "With a U, the d or f electrons at a face may have several states, and no other was sought.", "The slab is bare and stoichiometric. A learned potential (PET-OMat) chose its cut.", "The remaining notes are on the crystal's structure and ground state.", "In our tests on oxides, the gap in r²SCAN with a U missed measured ones by 0.5 eV on average, and was about as often too wide as too narrow.", "r²SCAN+U can choose the wrong magnetic order, or give one to a crystal that really has none."], "caution": "Some of these results are doubtful; see the notes after them.", "structure": {"cell": {"a": 5.138, "c": 13.877}, "sites": [["Mg", "3a", 0, 0, 0], ["Mg", "3a", 0, 0, 0.4945], ["Nb", "3a", 0, 0, 0.2069], ["V", "3a", 0, 0, 0.7071], ["O", "9b", 0.0396, 0.3485, 0.2728], ["O", "9b", 0.042, 0.6856, 0.7743]], "relaxed_in": "r²SCAN+U (U = 1 eV on V)", "starting_structure": "a calculated one from the Alexandria database", "slab": {"atoms": 100, "thickness_A": 21.2, "surface_cell": {"a": 5.5, "b": 9.11, "gamma": 85.6}}}, "values": {"mean_surface_energy_J_per_m2": null, "ionisation_energy_eV": null, "electron_affinity_eV": null}, "ground_state": {"method": "r²SCAN+U", "program": "dft", "energy_above_hull_meV_per_atom": 39, "magnetic_order": "antiferromagnetic"}, "notes_on_the_results": {"notes": ["As cut, the slab has an electric field inside, from a polar cut or from charge that passes between its sides, and it wasn't relaxed. Another termination of this face needn't have one. Such a field tilts a slab's levels, and makes its energy depend on its thickness. So its figures are unreliable, and none is given as a value."], "on_the_method": {"known_error": "None applies, since it gives no value."}}, "run_times": {"this_property": ["The learned potential PET-OMat, first guess at the structure, which DFT may not use (20 atoms): 11 s on 4 vCPUs (AMD EPYC).", "The learned potential PET-OMat, screening and relaxations of candidate slabs, 7 runs: from 11 s (at most 96 atoms) to 6.2 min (at most 200 atoms, 6 faces) on 16 vCPUs, summing to 23 min.", "r²SCAN+U single point, 28 runs (spin-polarised): from 13 s (20 atoms, 72 k-points) to 41 min (100 atoms, 60 k-points, cell with vacuum) on 16 vCPUs, summing to 3.6 h.", "r²SCAN+U single point, 2 runs (160 atoms, 36 k-points, spin-polarised, cell with vacuum): 49 min each on 32 vCPUs (Intel Xeon).", "r²SCAN+U single point, out of memory (100 atoms, 77 k-points, spin-polarised, cell with vacuum): 32 s on 32 vCPUs (AMD EPYC).", "r²SCAN+U relaxation in a fixed cell, 7 runs (spin-polarised): from 55 s (20 atoms, 66 k-points, 5 steps) to 33 min (160 atoms, 9 k-points, cell with vacuum, 11 steps) on 16 vCPUs, summing to 63 min.", "r²SCAN+U single point with band energies (160 atoms, 12 k-points, bands at 14 k-points, spin-polarised, cell with vacuum): 15 min on 16 vCPUs (Intel Xeon).", "r²SCAN+U single point with band energies (20 atoms, 32 k-points, bands at 1 k-point, spin-polarised): 43 s on 4 vCPUs (Intel Xeon).", "HSE06 single point with band energies (20 atoms, 32 k-points, bands at 5 k-points, spin-polarised): 1.7 min on 16 vCPUs (AMD EPYC).", "Together these used 137 vCPU-hours.", "These runs were for 7 cuts of its faces together."]}}